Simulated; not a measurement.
{"material": "amorphous Si₆₁Ca₃₉ oxynitride with 45% N", "family": "silicate glasses and oxynitrides", "design": {"base": "Si", "second": "Ca", "second_percent": 39, "third": null, "third_percent": 0, "fourth": null, "fourth_percent": 0, "nitrogen": 45}, "nominal_atomic_percent": {"Ca": 16.85, "N": 25.56, "O": 31.23, "Si": 26.36}, "method": "One cell of this glass, which learned potentials quenched from the melt and DFT then relaxed. One cell's values scatter about the glass's. Springs kept the hot anions from pairing. So fast a quench leaves more disorder than a real glass has, and the composition may really crystallise or unmix. VASP then calculated the cells in r²SCAN+rVV10 at one k-point, without spin. A learned potential proposes how the ions follow a strain or a field, and directions in which it slides are pinned. That can leave one cell's modulus a fifth too high. The moduli are Voigt's averages, an upper bound. Neighbours are counted within 1.32 times the cation's usual distance to its three nearest anions, and their means are over the cations. The mean bond length averages each kind of bond's median. The formation energy is from the elements' crystals and molecules, with no correction. The electrons' responses are plain r²SCAN's. The spectrum is of independent electrons on a finer mesh, with the empty bands raised by HSE06's shift. Tauc's line is fitted where α is 30,000 to 200,000 per cm, and no gap is given where it ends well below the cells' lowest transitions. The index is at 633 nm, from ε∞ in a finite field, with that spectrum's dispersion.", "check_against_measurements": {"summary": "Against measurements on dense films and bulk glasses of oxides and oxynitrides, this method's mean error, and its root-mean-square error in a change, were: density 1% low and 5% (45 cases); Young's modulus 18% low and 21% (29 cases); index 1% high and 3% (34 cases); dielectric constant κ 3% low and 37% (76 cases); Tauc gap 13% low and 23% (31 cases, and 1 with no value). Over amorphous materials of all sorts, they were 1% high and 2% for 50 bond lengths, and 1% high and 13% for 53 coordination numbers. No formation energy or thermal conductivity was compared.", "properties": {"density": {"bar": "met", "least_change_taken_as_resolved": "12%"}, "Young's modulus": {"bar": "missed, with an error in a change of 21% (23% among films), against a bar of 11% and 64% for predicting no change", "least_change_taken_as_resolved": "26%"}, "refractive index": {"bar": "missed, with an error in a change of 4.1% among films, against a bar of 3.5% and 19% for predicting no change", "least_change_taken_as_resolved": "7%"}, "dielectric constant κ": {"bar": "missed, with an error in a change of 37% (45% among films), against a bar of 15% and 90% for predicting no change", "least_change_taken_as_resolved": "45%"}, "Tauc gap": {"bar": "missed, with an error in a change of 23%, against a bar of 9% and 39% for predicting no change", "least_change_taken_as_resolved": "26%"}, "mean bond length": {"bar": "missed, with an error in a change of 2.7% among films, against a bar of 2% and 22% for predicting no change", "least_change_taken_as_resolved": "4%"}, "mean coordination number": {"bar": "missed, with an error in a change of 13% (15% among films), against a bar of 10% and 69% for predicting no change", "least_change_taken_as_resolved": "17%"}}}, "atoms_in_the_cell": {"Ca": 18, "N": 26, "O": 31, "Si": 26}, "density_g_per_cm3": 2.955, "youngs_modulus_gpa": 124.252, "mean_coordination": 4.864, "mean_bond_length_angstrom": 2.073, "formation_energy_ev_per_atom": -2.287, "static_dielectric_constant": 10.359, "refractive_index": 1.844, "tauc_gap_ev": 5.166, "bulk_modulus_gpa": 96.693, "shear_modulus_gpa": 48.316, "electronic_dielectric_constant": 3.311, "hse06_gap_between_levels_at_gamma_ev": 4.262, "failures": [], "structure_from_the_learned_potential": {"cubic_cell_side_angstrom": 10.918, "positions_angstrom": {"Ca": [[9.568, 1.475, 7.927], [4.319, 7.601, 5.51], [6.125, 2.488, 8.313], [0.154, 10.296, 4.063], [7.512, 8.588, 9.338], [3.287, 1.808, 5.11], [3.403, 8.538, 10.067], [1.622, 7.24, 7.517], [3.514, 4.622, 10.376], [7.442, 5.707, 4.027], [2.097, 6.818, 2.649], [6.242, 0.459, 5.529], [9.224, 5.954, 8.171], [0.335, 8.925, 0.912], [3.49, 0.926, 10.684], [1.027, 4.055, 7.986], [9.9, 4.193, 2.469], [2.006, 0.395, 7.716]], "N": [[5.787, 4.799, 0.438], [7.906, 4.634, 6.407], [8.558, 9.267, 5.827], [10.244, 2.447, 0.2], [5.069, 5.194, 5.877], [10.784, 10.439, 7.376], [5.331, 2.663, 4.36], [8.867, 8.188, 0.471], [9.23, 9.256, 3.015], [4.22, 9.116, 3.493], [0.46, 2.391, 3.416], [0.517, 5.661, 3.944], [6.727, 8.298, 4.381], [6.915, 7.092, 7.013], [5.717, 4.877, 8.349], [9.672, 8.372, 8.324], [6.158, 9.693, 7.167], [8.46, 0.155, 1.005], [6.607, 9.748, 1.86], [7.551, 6.394, 9.961], [0.264, 0.258, 1.562], [9.699, 5.186, 0.043], [1.658, 2.015, 9.306], [7.642, 3.032, 10.17], [8.053, 3.372, 3.959], [6.455, 2.152, 1.701]], "O": [[0.582, 6.099, 9.113], [5.0, 2.527, 10.33], [3.181, 9.864, 0.983], [1.591, 8.974, 2.911], [9.832, 3.631, 8.721], [5.702, 7.283, 1.993], [4.772, 6.819, 9.967], [9.927, 2.737, 5.851], [2.504, 0.499, 3.081], [1.162, 1.167, 5.693], [10.052, 10.818, 9.936], [2.486, 6.379, 5.489], [0.115, 8.267, 5.667], [4.031, 0.166, 6.444], [2.009, 2.246, 1.105], [3.556, 5.777, 1.443], [7.187, 0.828, 3.559], [9.164, 6.992, 4.552], [7.643, 1.919, 6.555], [5.432, 5.083, 3.185], [4.2, 10.485, 9.027], [10.806, 5.9, 6.553], [1.393, 3.696, 5.727], [1.276, 4.303, 10.785], [1.204, 9.185, 9.531], [3.134, 4.298, 4.104], [3.519, 8.623, 7.385], [4.108, 2.966, 7.135], [0.94, 6.788, 0.761], [8.192, 5.885, 1.975], [2.995, 5.233, 8.039]], "Si": [[4.758, 4.246, 4.431], [10.657, 6.634, 5.136], [8.482, 8.513, 4.266], [4.517, 9.933, 7.518], [9.211, 3.602, 10.233], [0.431, 2.461, 5.074], [1.036, 2.647, 10.693], [6.558, 5.469, 6.889], [9.96, 9.068, 6.782], [6.021, 5.79, 9.857], [8.49, 6.474, 0.485], [9.967, 0.752, 0.505], [7.081, 0.522, 1.917], [1.835, 5.039, 4.856], [8.354, 9.365, 1.556], [1.258, 1.392, 2.313], [0.382, 5.705, 10.644], [6.733, 2.472, 3.409], [8.295, 3.188, 5.664], [4.28, 4.549, 7.358], [10.692, 9.649, 8.922], [5.739, 8.68, 2.906], [5.126, 5.778, 1.702], [6.29, 3.119, 0.262], [7.009, 8.554, 6.267], [2.966, 9.823, 2.595]]}}, "structure_relaxed_by_dft": {"cubic_cell_side_angstrom": 10.912, "positions_angstrom": {"Ca": [[9.579, 1.492, 7.915], [4.318, 7.599, 5.517], [6.114, 2.491, 8.301], [0.164, 10.285, 4.058], [7.478, 8.531, 9.315], [3.278, 1.802, 5.111], [3.404, 8.532, 10.066], [1.613, 7.241, 7.521], [3.521, 4.586, 10.375], [7.44, 5.701, 4.033], [2.104, 6.809, 2.641], [6.238, 0.466, 5.53], [9.23, 5.94, 8.154], [0.326, 8.916, 0.914], [3.489, 0.926, 10.68], [1.033, 4.058, 7.981], [9.904, 4.194, 2.465], [2.006, 0.393, 7.714]], "N": [[5.785, 4.798, 0.435], [7.902, 4.645, 6.4], [8.551, 9.265, 5.813], [10.238, 2.442, 0.2], [5.065, 5.198, 5.868], [10.779, 10.433, 7.38], [5.332, 2.658, 4.369], [8.85, 8.179, 0.456], [9.227, 9.243, 2.999], [4.217, 9.126, 3.509], [0.472, 2.419, 3.408], [0.515, 5.65, 3.942], [6.722, 8.289, 4.378], [6.901, 7.101, 7.027], [5.707, 4.875, 8.342], [9.648, 8.363, 8.31], [6.161, 9.697, 7.172], [8.448, 0.156, 1.0], [6.599, 9.746, 1.867], [7.567, 6.361, 9.949], [0.256, 0.258, 1.577], [9.699, 5.171, 0.062], [1.658, 2.021, 9.291], [7.635, 3.035, 10.151], [8.057, 3.372, 3.959], [6.457, 2.155, 1.701]], "O": [[0.567, 6.094, 9.107], [4.996, 2.531, 10.321], [3.192, 9.867, 0.988], [1.591, 8.962, 2.903], [9.833, 3.64, 8.716], [5.687, 7.284, 2.0], [4.803, 6.844, 9.96], [9.926, 2.743, 5.856], [2.492, 0.498, 3.088], [1.155, 1.157, 5.681], [10.048, 10.801, 9.941], [2.483, 6.374, 5.487], [0.112, 8.264, 5.656], [4.035, 0.171, 6.443], [2.011, 2.238, 1.097], [3.554, 5.767, 1.432], [7.178, 0.831, 3.566], [9.154, 6.984, 4.556], [7.643, 1.924, 6.555], [5.441, 5.064, 3.174], [4.197, 10.481, 9.029], [10.808, 5.894, 6.546], [1.398, 3.691, 5.73], [1.281, 4.299, 10.773], [1.196, 9.157, 9.528], [3.134, 4.289, 4.101], [3.515, 8.624, 7.38], [4.091, 2.976, 7.122], [0.94, 6.788, 0.762], [8.177, 5.884, 1.977], [2.991, 5.25, 8.047]], "Si": [[4.756, 4.242, 4.429], [10.655, 6.631, 5.127], [8.479, 8.507, 4.254], [4.52, 9.931, 7.519], [9.206, 3.601, 10.23], [0.43, 2.462, 5.067], [1.031, 2.644, 10.682], [6.551, 5.476, 6.887], [9.95, 9.07, 6.772], [6.028, 5.784, 9.85], [8.491, 6.465, 0.485], [9.96, 0.748, 0.511], [7.078, 0.522, 1.922], [1.832, 5.03, 4.852], [8.338, 9.353, 1.546], [1.252, 1.398, 2.314], [0.381, 5.699, 10.641], [6.728, 2.479, 3.412], [8.296, 3.195, 5.666], [4.271, 4.561, 7.352], [10.673, 9.631, 8.918], [5.728, 8.679, 2.914], [5.128, 5.774, 1.699], [6.292, 3.119, 0.259], [7.007, 8.555, 6.261], [2.966, 9.822, 2.601]]}}, "run_times": ["melt and quench on the learned potential PET-MAD-S 1.6, 4 runs (101 to 102 atoms): 6,969 to 6,998 s each on 4 vCPUs (AMD EPYC).", "r²SCAN+rVV10 relaxation in VASP, 6 runs (101 to 102 atoms): 262 to 401 s each on 16 vCPUs (AMD EPYC, Intel Xeon).", "r²SCAN response to a field in VASP, 4 runs (101 to 102 atoms): 748 to 1,937 s each on 16 vCPUs (AMD EPYC, Intel Xeon).", "r²SCAN+rVV10 force constants in VASP, 4 runs (101 to 102 atoms): 444 to 757 s each on 16 vCPUs (AMD EPYC).", "r²SCAN+rVV10 elastic constants in VASP, 6 runs (101 to 102 atoms): 584 to 2,048 s each on 16 vCPUs (AMD EPYC).", "HSE06 levels in VASP, 4 runs (101 to 102 atoms): 127 to 223 s each on 16 vCPUs (AMD EPYC).", "r²SCAN optical spectrum in VASP, 4 runs (101 to 102 atoms): 443 to 686 s each on 16 vCPUs (AMD EPYC).", "melt and quench on the learned potential PET-MAD-S 1.6 (with VASP's single points, to correct its pressure), 2 runs (102 atoms): 3,510 to 3,554 s each on 4 vCPUs (Intel Xeon)."]}